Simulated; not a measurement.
{"fragment": "Cu(C2H4)", "formula": "CuC2H4", "face": "η₂-CuAl(001)", "about": "Part of a network of reactions for the thermal atomic layer deposition of CuAl on itself. The slab was cut from the crystal at rev-vdW-DF2's lattice (a = 12.064, b = 4.085, c = 6.914 Å), and is 11.3 Å thick, with its lowest 70% of atoms held and Al and Cu outermost. That cell is monoclinic, with β = 124.9°. In rev-vdW-DF2 it had the lowest surface energy of 43 endings of 6 low-index faces that aren't polar, each in its smallest cell, at chemical potentials midway between those of the film's equilibria with its two neighbouring solids. In rev-vdW-DF2's tests of this slab with Cl, CO and an adatom, a finer k-mesh than the energies' moved an energy of adsorption by up to 0.02 eV (1.6%), a wider cell (where the site was the same) by 0.01 eV (1.1%), and more held layers by 0.05 eV (3.6%), where the percentages are of those energies' mean size. The film is taken to be this form of the crystal, though it may grow in another, or be amorphous.", "method": "Plane-wave PAW DFT. rev-vdW-DF2 made the structures and vibrations, from starts that learned potentials proposed, and r²SCAN+rVV10, optB88-vdW and RPBE are single points on those structures. optB88-vdW is close kin to rev-vdW-DF2, so their agreement shows little, and RPBE has no dispersion, so it binds large fragments too weakly. A star marks what is adsorbed. Each fragment is alone in its cell on a clean face, where a film that grows is crowded and rough. Energies are electronic, with no zero-point energy unless they say so. The slab is Al60Cu55, with its lowest 80 atoms held, in a cell of 1.23 nm² by 27.5 Å, with a dipole correction. Its k-mesh is 2×2 shifted for structures and 3×3 shifted for energies, which are extrapolated from a Gaussian smearing of 0.2 eV. Each energy had a search for lower electronic states. rev-vdW-DF2's also tested for a magnet, and the other methods have spin only where it found one. Free molecules and solids were relaxed in rev-vdW-DF2 too, in cells and meshes of their own, and each method has one cutoff for them and the slab. Atoms count as bonded within 1.22 times the sum of their covalent radii plus 0.1 Å, and hollows of different stacking aren't told apart. Wavenumbers are with the slab held still, so by the reduced mass the stretch of a bond to one of its atoms is too low, by up to about half where that atom is much the lighter.", "search": "The learned potential PET-MAD relaxed 112 starts, which were made by docking it at random sites. It then tried 64 changes to the lowest. Another learned potential relaxed 144 more starts. DFT relaxed 5 of the proposed structures.", "known_errors": ["Against 9 binding energies of H, O and small molecules on Ru, Rh and Ir, derived from measurements, the mean absolute error was 0.33 eV (29% of the mean size) in rev-vdW-DF2, 0.49 (43%) in r²SCAN+rVV10, 0.33 (29%) in optB88-vdW and 0.29 (25%) in RPBE. In rev-vdW-DF2, all of them were too strong. RPBE's error is mostly that of NH₃ and two alkanes, which it binds too weakly or not at all. In rev-vdW-DF2, 7 differences between them of over 0.2 eV (0.61 on average) were 25% off, and 100% had the right sign. So rev-vdW-DF2 missed our pass mark (0.2 eV and 25%, with differences under 50% off and 85% right in sign). Trends between faces are barely tested. No measured case had a halogen, a precursor or a large ligand, or was on Mo or a compound.", "In all 26 whole reactions that were checked against tabulated enthalpies (of metal halides, carbonyls and RuO₄), all four methods put the way from the gaseous precursor to the film too far uphill, by a mean 1.6 to 1.9 eV a molecule (47% to 57% of the mean size). Their spread doesn't show this error, and how it's shared among the steps is unknown.", "A random 75 early fragments were searched again, about three times as hard and from another seed. In rev-vdW-DF2 that found a state over 0.1 eV lower (3% of a mean formation energy) in 6 of them, by at most 0.8 eV. The larger ones among them had had about 50 to 65 starts on PET-MAD, where later ones have 112."], "formation_energy_eV": {"reaction": "Cu(solid) + 2 CH4(g) → Cu(C2H4)* + 2 H2(g)", "rev-vdW-DF2": 1.7, "r²SCAN+rVV10": 1.88, "optB88-vdW": 1.64, "RPBE": 2.28, "range": "0.64 eV, 34% of their mean size (0.24 eV without RPBE)", "signs": "agree"}, "in_rev-vdW-DF2": {"bonded": "Cu to 3 Al and 2 Cu; C to 1 Al (×2)", "bonds_to_the_slab_Å": {"Cu1–Al(s)": [2.39, 2.46, 2.46], "Cu1–Cu(s)": [2.48, 2.49], "C2–Al(s)": [2.18], "C5–Al(s)": [2.36]}, "own_bonds_Å": {"Cu1–C2": 2.19, "C2–H3": 1.1, "C2–H4": 1.1, "Cu1–C5": 2.01, "C2–C5": 1.53, "C5–H6": 1.1, "C5–H7": 1.1}, "bader_charge_e": -1.44, "bader_charges_e": {"Cu1": -0.43, "C2": -0.57, "H3": 0.0, "H4": 0.02, "C5": -0.5, "H6": 0.01, "H7": 0.03}, "work_function_eV": {"clean": 4.09, "with_it": 4.0}, "d_band_centre_of_the_bonded_atoms_when_clean_eV": -3.59, "largest_move_of_a_slab_atom_Å": 0.47, "wavenumbers_cm-1": "112 133 139 146 170 187 380 474 534 585 844 917 998 1007 1168 1364 1371 2912 2931 3000 3017", "poses_and_their_eV_above_it_on_the_structures_mesh": [["Cu to 3 Al and 2 Cu; C to 1 Al (×2)", 0.0], ["Cu to 3 Al and 2 Cu; C to 1 Al (×2)", 0.1], ["Cu to 3 Al and 2 Cu", 0.14]], "structure_Å": "Cu1 0.00 0.00 1.14; C2 1.82 -0.66 2.16; H3 2.91 -0.77 2.04; H4 1.49 -1.29 3.00; C5 1.43 0.81 2.30; H6 2.31 1.48 2.27; H7 0.85 1.07 3.19; Cu(s) 0.06 -0.08 -1.34; Al(s) 1.22 1.93 0.23; Cu(s) -1.04 -1.92 -0.04; Al(s) -2.11 0.35 0.08; Al(s) 1.53 -1.73 0.29"}, "run_times": ["a search for a fragment's poses with the learned potential PET-MAD (122 atoms): 736 s on 16 vCPUs (AMD EPYC).", "relaxations with a learned potential, and not DFT (122 atoms): 29 s on one shared H100.", "rev-vdW-DF2 relaxation of a slab, 6 runs (115 to 122 atoms): 109 to 602 s each on 16 vCPUs (AMD EPYC, Intel Xeon).", "rev-vdW-DF2 single point on a slab, with a search for lower electronic states, 3 runs (115 to 122 atoms): 61 to 937 s each on 16 vCPUs (Intel Xeon).", "r²SCAN+rVV10 single point on a slab, with a search for lower electronic states, 2 runs (115 to 122 atoms): 171 to 233 s each on 16 vCPUs (AMD EPYC).", "optB88-vdW single point on a slab, with a search for lower electronic states, 2 runs (115 to 122 atoms): 69 to 266 s each on 16 vCPUs (AMD EPYC, Intel Xeon).", "RPBE single point on a slab, with a search for lower electronic states, 2 runs (115 to 122 atoms): 43 to 123 s each on 16 vCPUs (AMD EPYC, Intel Xeon).", "rev-vdW-DF2 force constants of an adsorbate by finite differences in the DFT code, 2 runs (122 atoms): 507 to 547 s each on 16 vCPUs (AMD EPYC, Intel Xeon)."]}